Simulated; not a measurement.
{"property": "charge levels of a point defect", "host": "silicon", "formula": "Si", "space_group": "Fd-3m", "defect": "In on a site of Si", "symbol": "In_Si", "method": "The defects' values and the gaps are calculated by DFT, and not measured. The main ones are the hybrid HSE06's, with r²SCAN's beside them where those were obtained. The program is the DFT code, a plane-wave PAW code, at 420 eV, with one mean-value k-point in each supercell. In every functional the cell is held at r²SCAN's lattice, and the host's sites and the distances between them are r²SCAN's. At each charge r²SCAN relaxed many starts in the small cell (sites, bonds made or broken, spins and random moves), and the best of those in the main cell. HSE06 then relaxed the best few at the charges that might be stable, with further starts where a carrier might settle on one atom. In the main cell the lowest states' energies add r²SCAN's change from that k-point to a 2×2×2 mesh. Charged cells have Kumagai and Oba's correction (Phys. Rev. B 89, 195205), by our own code, with the static permittivity. Band edges are the perfect crystal's in the same functional, a hybrid's from a coarse mesh plus r²SCAN's change to a fine one, and they aren't shifted to the measured gap. As a check of the size, r²SCAN's lowest structures were relaxed again in the large cell. There is no spin–orbit coupling, dispersion term or vibrational energy. Each run's spin is collinear and fixed. Open shells with no net spin were tried only on dangling bonds in a covalent crystal, or where some moments had turned over by themselves. Holes on separate anions were mostly tried only with parallel spins, so their net spin is undecided.", "known_error": "Against 60 measured levels of pairs, most of them in Si and none a deep one in an oxide, this method's HSE06 missed by 0.09 eV on average and by at most 0.42, so close levels or spins may be in the wrong order, and 14 of the 60 came out metastable or at or beyond a band's edge. Against 18 measured binding energies HSE06 missed by 0.21 eV on average and by at most 0.74, nearly always binding too strongly. Other functionals' values weren't checked against measurements. Levels in wide-gap oxides and nitrides are probably less sure, since they move with the share of exact exchange. The large cell moved about 95% of r²SCAN's levels and bindings by 0.09 eV or less, though it tends to move a layered host's further. Searching 61 defects again, with three times the random moves, found a lower state in HSE06 for 5 of them, by 0.2 to 0.5 eV, and at 7 of 183 stable charges.", "definitions": "Each charge has the lowest sites, shape and spin that were found for it, so a level may join states on unlike sites. Levels are thermodynamic. Stable charges, structures and unlabelled values are HSE06's. A level at or just beyond an edge is of a localised state, and may lie inside the real gap, above all where HSE06's is too narrow. Another functional's values are for the same charges, from its own valence band, and may lie outside its own gap. They're left out where no such state was obtained in it, or its lowest isn't counted. A state isn't counted if a carrier has over 30% of its weight spread on the far half of the atoms, so shallow, hydrogen-like levels are missing, and such a donor or acceptor shows as charged across the gap. Nor is one in which the host breaks down at an extreme charge, by joining its anions with more holes than the parts bring or by further atoms leaving their sites, though most that have a milder charge's shape do count, as do most pairs with v_O at +2. Such states weren't searched in full. A state's energy is its cell's less the perfect cell's, with its electrons exchanged at the valence band's top and no reservoir for its atoms. Its nearest atoms are in Å from its middle. An atom's moment is the spin in its share of the cell, which can be a neighbour's dangling bond's. A small v is a vacancy.", "notes_with_values_in_HSE06_unless_they_name_another_method": [], "band_gap_eV": {"HSE06": 1.14, "r2SCAN": 0.77}, "stable_charges_in_HSE06": [0, -1], "charge_transition_levels": [{"transition": "(0/-1)", "above_valence_band_eV": {"HSE06": 0.14}, "below_conduction_band_in_HSE06_eV": 1.01}], "states": [{"method": "HSE06", "charge": 1, "stable_for_fermi_levels_eV": null, "net_spin_μB": 0, "structure": "One In lies on a 4-fold site of Si, with 4 Si at 2.50 to 2.63 Å.", "energy_eV": {"HSE06": -4963.552}, "of_which_Kumagai_Oba_correction_eV": 0.086}, {"method": "HSE06, with r²SCAN's change to the finer mesh in its energy", "charge": 0, "stable_for_fermi_levels_eV": [0.0, 0.14], "net_spin_μB": 1, "structure": "One In lies on a 4-fold site of Si, with 4 Si at 2.51 to 2.60 Å. Its largest moments, in μB, are 0.18 on Si.", "energy_eV": {"HSE06": -4963.568}, "of_which_Kumagai_Oba_correction_eV": 0, "nearest_atoms": ["In 0.00 0.00 0.00", "Si -1.43 -1.49 1.43", "Si 1.52 1.42 1.42", "Si -1.42 1.42 -1.52", "Si 1.51 -1.48 -1.51"]}, {"method": "HSE06, with r²SCAN's change to the finer mesh in its energy", "charge": -1, "stable_for_fermi_levels_eV": [0.14, 1.14], "net_spin_μB": 0, "structure": "One In lies on a 4-fold site of Si, with 4 Si at 2.52 Å.", "energy_eV": {"HSE06": -4963.433}, "of_which_Kumagai_Oba_correction_eV": 0.069, "nearest_atoms": ["In 0.00 0.00 0.00", "Si 1.45 1.45 1.45", "Si 1.45 -1.45 -1.45", "Si -1.45 1.45 -1.45", "Si -1.45 -1.45 1.45"]}], "search": {"charges_tried": [-3, -2, -1, 0, 1, 2, 3], "r2SCAN_relaxations_in_the_small_cell": 249, "r2SCAN_relaxations_in_the_main_cell": 9, "HSE06_relaxations": 4}, "host_crystal": {"lattice": "relaxed in r²SCAN", "primitive_cell_Å": ["0.0000 2.7221 -2.7221", "-2.7221 -2.7221 0.0000", "0.0000 2.7221 2.7221"], "atoms_Å": ["Si -2.0415 0.6805 -2.0416", "Si -0.6805 2.0416 2.0416"], "static_permittivity_in_r2SCAN_xx_yy_zz": [11.7, 11.7, 11.7], "supercells": {"small": {"atoms": 64, "nearest_image_Å": 10.9}, "main": {"atoms": 216, "nearest_image_Å": 16.3, "matrix": [[-3, -6, -3], [-3, 0, 3], [-3, 0, -3]], "k_point": [0.23, -0.23, -0.25]}, "large": {"atoms": 512, "nearest_image_Å": 21.8}}}, "run_times": ["search of many r²SCAN relaxations, four at a time, in the small cell, 7 runs (64 atoms): 270 to 871 s each on 16 vCPUs (AMD EPYC).", "r²SCAN relaxation, in the main cell, 10 runs: 70 to 279 s each on 8 vCPUs (AMD EPYC).", "HSE06 band edges, in the primitive cell (2 atoms): 7 s on 32 vCPUs (AMD EPYC).", "r²SCAN band edges, in the primitive cell, 2 runs (2 atoms): 6 to 14 s each on 32 vCPUs (AMD EPYC).", "HSE06 relaxation, in the main cell, 5 runs: 7 to 16 s each on one H100.", "r²SCAN single point, in the main cell on 2×2×2 k-points, 9 runs: 87 to 283 s each on 16 vCPUs (AMD EPYC).", "r²SCAN single point, in the main cell, 4 runs: 49 to 119 s each on 8 vCPUs (AMD EPYC).", "r²SCAN relaxation, in the large cell: 113 s on 32 vCPUs (AMD EPYC).", "r²SCAN relaxation, in the large cell, 3 runs: 9 to 17 s each on one H100."]}